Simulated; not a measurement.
{"formula": "Rb6VCl8", "space_group": "Fm-3m", "property": "magnetic ground state among collinear orders", "method": {"name": "r²SCAN+U+rVV10 (U = 1 eV on V)", "program": "dft", "known_error": "On oxides and halides with a U in our tests, it told rightly whether a magnet has a net moment or is an antiferromagnet in 158 of 184, missed measured ordered moments by 0.3 μB on average, and gave an order to 10 of 11 that really have none. Its competing phases and elements may have used any of our builds. Put on one zero, their energies agreed within 0.13 meV per atom in nine of ten, but about one magnetic run in fifty ended in another state."}, "notes": ["The moments are spins alone, and a site's is that within a sphere whose radius is about 0.4 of its atom's shortest bond.", "In our tests on five chlorides and bromides, the gap in r²SCAN with a U was up to 1.5 eV too narrow."], "caution": "Some of these results are doubtful; see the notes after them.", "structure": {"cell": {"a": 12.825}, "sites": [["Rb", "24d", 0, 0.25, 0.25], ["V", "4a", 0, 0, 0], ["Cl", "8c", 0.25, 0.25, 0.25], ["Cl", "24e", 0.1997, 0, 0]], "relaxed_in": "r²SCAN+U+rVV10 (U = 1 eV on V)", "starting_structure": "a guess, made by putting other elements into another crystal's structure, and relaxing or resizing it with learned potentials"}, "values": {"magnetic_order": "ferromagnetic", "kind_of_order_is_decided_in_this_method": false, "net_moment_μB_per_formula_unit": 3.0, "magnetisation_T": 0.066, "site_moments_μB": {"V": 2.56}, "list_of_orders": [{"order": "spins opposed in 2/3 of the V–V pairs at 9.07 Å", "energy_meV_per_magnetic_atom": 0.0}, {"order": "spins opposed in half of the V–V pairs at 9.07 Å", "energy_meV_per_magnetic_atom": 0.0}, {"order": "parallel spins", "energy_meV_per_magnetic_atom": 0}, {"order": "no moments", "energy_meV_per_magnetic_atom": 3640}]}, "ground_state": {"method": "r²SCAN+U+rVV10", "program": "dft", "energy_above_hull_meV_per_atom": 42}, "notes_on_the_results": {"notes": ["By their coarse meshes of k-points, the list's energies can be several meV off.", "The magnetic order is undecided, since the lowest states are too close to rank with confidence. One of them has opposed spins and no net moment, and the values are for another. The spins lie 9.1 Å or more apart and hardly couple, so they would be paramagnetic at all but the lowest temperatures.", "This is the lowest state found from four collinear starts. The list's distances and energies, per V, are from rougher runs with fewer k-points, on the structure relaxed from parallel spins. With the full k-points, and relaxed only where that promised a gain, the best other state lies within 0.1 meV per V of it. In the rougher runs, an opposed order at 0.0 meV per V has a gap in r²SCAN+U+rVV10 that is 0.06 eV wider than parallel spins'. In the list, the state at +3640 is a metal."]}}